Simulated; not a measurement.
{"formula": "La2Cu3Ga4Sn", "space_group": "P-4m2", "property": "optical response and colour of a metal", "method": {"name": "r²SCAN", "program": "dft", "known_error": "In our tests on 21 metals, its reflectance near 633 nm missed the measured one by 4 percentage points in the median, but by 19 to 28 in copper, TiN and AuAl₂, and in an earlier test by 38 in VN."}, "notes": ["The spectrum is that of independent particles, without local fields or spin–orbit coupling. The free electrons' damping isn't calculated, but taken as 0.1 eV. The transitions between bands are smeared by 0.1 eV, and their lifetimes, which would smooth peaks and dips, are left out.", "A reflectance is a flat surface's at normal incidence, and the colour is that of its mirror reflection in daylight. They and ε are means over polarisations. The film is free-standing and has that mean ε, and the sunlight is AM1.5G. The sphere is far smaller than the wavelength, and a value for a range is a mean over photon energy.", "r²SCAN puts the filled d bands of Cu too high, so any transitions from them begin too low, in a true metal by some tenths of an eV. r²SCAN misplaces the f levels of La, so the transitions from or to them are unreliable.", "The lowest plasmon is taken as the first energy at which ε₁ rises through zero with an ε₂ under 2, or under 5 if that zero is sharp. The strongest peak of energy loss can lie far higher. Over 8 eV ε₁ often grazes zero, so the plasmon can be many eV wide, and another zero could have counted. Its energy hasn't been tested against measurement."], "structure": {"cell": {"a": 4.283, "c": 10.595}, "sites": [["La", "2g", 0, 0.5, 0.2647], ["Cu", "1a", 0, 0, 0], ["Cu", "2g", 0, 0.5, 0.6197], ["Ga", "1c", 0.5, 0.5, 0.5], ["Ga", "1d", 0, 0, 0.5], ["Ga", "2g", 0, 0.5, 0.8459], ["Sn", "1b", 0.5, 0.5, 0]], "relaxed_in": "r²SCAN", "starting_structure": "a calculated one from the Alexandria database"}, "values": {"unscreened_plasma_energy_of_free_electrons_eV": 4.56, "least_unscreened_plasma_energy_over_polarisations_eV": 3.23, "polarisation_of_plasmon_and_onset": "across c", "lowest_plasmon_eV": 13.29, "interband_onset_eV": null, "reflectance_percent": {"450 nm": 54, "550 nm": 55, "633 nm": 55, "650 nm": 55}, "permittivity_at_633_nm": {"ε1": -0.04, "ε2": 22}, "interband_ε2": {"0.5 eV": 57, "0.75 eV": 32, "1 eV": 23, "1.25 eV": 22, "1.5 eV": 22, "2 eV": 22, "3 eV": 14, "5 eV": 9.2}, "plasmonic_quality_−ε1/ε2_at_633_nm": 0.0, "colour_CIELAB": {"L*": 79, "a*": 1, "b*": 1, "C*": 1}, "sunlight_absorbed_by_an_opaque_piece_percent": 41, "daylight_through_a_10_nm_film_percent": 22, "width_of_hyperbolic_range_eV": 0.0, "absorption_of_a_small_sphere_in_water_um2_per_um3": {"400 to 700 nm": 14, "700 to 1350 nm": 5.9}, "mean_interband_ε2_from_800_to_2500_nm": 28}, "ground_state": {"method": "r²SCAN", "program": "dft", "energy_above_hull_meV_per_atom": 41, "magnetic_order": "none"}, "notes_on_the_results": {"notes": ["The free electrons' plasma energy is 4.56 eV (5.1 across c and 3.2 along c). The plasmon is given for light polarised across c, where the crystal conducts best. That polarisation's ε₁ first rises through zero at 1.35 eV, but with an ε₂ of 23 that is too damped to count as a plasmon. The lowest zero that is sharp, or has little loss, is the plasmon at 13.29 eV.", "For light polarised across c, the ε₂ of the transitions between bands is already over 1 at 0.3 eV, the lowest energy that is looked at, so no onset is given. A clear window, in which it stays under 1 just above the plasmon, is looked for only where the plasmon lies under 5 eV.", "At 633 nm, depending on the polarisation, it reflects 57% across c and 53% along c, a contrast of 4 points.", "The absorption of a small sphere of it in water has no strong, clear peak between 0.5 and 5 eV, but rises to 59 μm² per μm³ by 5 eV. The sphere's plasmon needs ε₁ near −3.5 and a small ε₂.", "From 2.02 eV to 3.40 eV, ε₁ is negative for one polarisation and positive for another, and that is the widest of several such stretches. But to count as hyperbolic it has to be larger in size than ε₂ in both, and no such range is 0.05 eV wide. Within that stretch it comes nearest at 2.88 eV, where ε is −5.9 + 16i across c and 2.0 + 15i along c."]}, "run_times": {"this_property": ["r²SCAN single point with independent-particle optics (10 atoms, 294 k-points, 147-point k-mesh for the optics, 155 bands, k·p interpolation between the k-points): 84 s on 4 vCPUs (AMD EPYC)."]}}